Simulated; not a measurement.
{"material": "amorphous Si₇₇B₂₃ oxynitride with 50% N", "family": "silicate glasses and oxynitrides", "design": {"base": "Si", "second": "B", "second_percent": 23, "third": null, "third_percent": 0, "fourth": null, "fourth_percent": 0, "nitrogen": 50}, "nominal_atomic_percent": {"B": 9.17, "N": 30.06, "O": 30.06, "Si": 30.7}, "method": "One cell of this glass, which learned potentials quenched from the melt and DFT then relaxed. One cell's values scatter about the glass's. Springs kept the hot anions from pairing. So fast a quench leaves more disorder than a real glass has, and the composition may really crystallise or unmix. VASP then calculated the cells in r²SCAN+rVV10 at one k-point, without spin. A learned potential proposes how the ions follow a strain or a field, and directions in which it slides are pinned. That can leave one cell's modulus a fifth too high. The moduli are Voigt's averages, an upper bound. Neighbours are counted within 1.32 times the cation's usual distance to its three nearest anions, and their means are over the cations. The mean bond length averages each kind of bond's median. The formation energy is from the elements' crystals and molecules, with no correction. The electrons' responses are plain r²SCAN's. The spectrum is of independent electrons on a finer mesh, with the empty bands raised by HSE06's shift. Tauc's line is fitted where α is 30,000 to 200,000 per cm, and no gap is given where it ends well below the cells' lowest transitions. The index is at 633 nm, from ε∞ in a finite field, with that spectrum's dispersion.", "check_against_measurements": {"summary": "Against measurements on dense films and bulk glasses of oxides and oxynitrides, this method's mean error, and its root-mean-square error in a change, were: density 1% low and 5% (45 cases); Young's modulus 18% low and 21% (29 cases); index 1% high and 3% (34 cases); dielectric constant κ 3% low and 37% (76 cases); Tauc gap 13% low and 23% (31 cases, and 1 with no value). Over amorphous materials of all sorts, they were 1% high and 2% for 50 bond lengths, and 1% high and 13% for 53 coordination numbers. No formation energy or thermal conductivity was compared.", "properties": {"density": {"bar": "met", "least_change_taken_as_resolved": "12%"}, "Young's modulus": {"bar": "missed, with an error in a change of 21% (23% among films), against a bar of 11% and 64% for predicting no change", "least_change_taken_as_resolved": "26%"}, "refractive index": {"bar": "missed, with an error in a change of 4.1% among films, against a bar of 3.5% and 19% for predicting no change", "least_change_taken_as_resolved": "7%"}, "dielectric constant κ": {"bar": "missed, with an error in a change of 37% (45% among films), against a bar of 15% and 90% for predicting no change", "least_change_taken_as_resolved": "57%"}, "Tauc gap": {"bar": "missed, with an error in a change of 23%, against a bar of 9% and 39% for predicting no change", "least_change_taken_as_resolved": "26%"}, "mean bond length": {"bar": "missed, with an error in a change of 2.7% among films, against a bar of 2% and 22% for predicting no change", "least_change_taken_as_resolved": "4%"}, "mean coordination number": {"bar": "missed, with an error in a change of 13% (15% among films), against a bar of 10% and 69% for predicting no change", "least_change_taken_as_resolved": "17%"}}}, "caution": "Some of these results are doubtful; see the notes after them.", "atoms_in_the_cell": {"B": 9, "N": 29, "O": 30, "Si": 30}, "density_g_per_cm3": 2.54, "youngs_modulus_gpa": 144.283, "mean_coordination": 3.718, "mean_bond_length_angstrom": 1.641, "formation_energy_ev_per_atom": -1.837, "static_dielectric_constant": 5.781, "refractive_index": 1.748, "tauc_gap_ev": 4.555, "bulk_modulus_gpa": 87.557, "shear_modulus_gpa": 58.874, "electronic_dielectric_constant": 2.988, "hse06_gap_between_levels_at_gamma_ev": 4.184, "failures": [], "structure_from_the_learned_potential": {"cubic_cell_side_angstrom": 10.651, "positions_angstrom": {"B": [[0.783, 3.603, 0.548], [7.801, 5.924, 1.395], [10.208, 5.415, 5.226], [3.879, 4.867, 5.106], [6.889, 5.779, 8.307], [4.382, 5.203, 1.554], [7.646, 8.406, 2.182], [5.818, 6.763, 2.36], [5.008, 2.51, 4.043]], "N": [[2.506, 9.205, 9.921], [8.221, 7.933, 5.048], [2.819, 7.556, 6.267], [5.492, 2.185, 6.979], [7.205, 6.995, 2.155], [9.158, 5.681, 0.962], [4.975, 9.013, 4.787], [8.21, 5.372, 8.874], [1.08, 4.326, 10.193], [3.648, 1.07, 8.829], [8.1, 1.428, 8.268], [6.768, 6.795, 7.328], [5.687, 4.905, 8.63], [2.492, 8.281, 3.621], [9.198, 5.636, 6.279], [0.414, 2.98, 1.708], [4.074, 4.986, 6.523], [0.055, 9.463, 4.362], [4.078, 1.918, 3.136], [10.238, 4.114, 4.548], [0.346, 6.659, 4.928], [1.617, 0.533, 2.713], [10.294, 9.488, 9.881], [2.947, 5.977, 8.85], [4.465, 3.829, 4.374], [8.459, 1.989, 5.783], [9.852, 10.302, 6.966], [4.045, 9.853, 7.346], [0.851, 7.004, 0.144]], "O": [[0.822, 5.495, 2.413], [10.596, 1.383, 9.122], [3.329, 1.465, 0.735], [5.292, 5.515, 2.511], [9.928, 3.569, 7.836], [0.284, 6.001, 8.282], [6.121, 10.592, 8.503], [2.256, 10.134, 5.46], [7.043, 4.946, 0.707], [1.43, 10.348, 7.797], [1.871, 3.399, 3.768], [9.89, 7.437, 2.752], [7.228, 10.301, 5.908], [9.817, 1.743, 3.492], [7.807, 0.154, 10.561], [3.981, 10.037, 2.305], [8.47, 8.813, 1.191], [6.682, 4.124, 6.16], [2.981, 5.701, 4.429], [0.878, 9.012, 1.6], [3.819, 3.529, 9.82], [0.476, 1.481, 5.609], [5.846, 1.886, 10.205], [4.949, 7.787, 2.318], [3.41, 4.28, 1.786], [6.232, 2.046, 4.368], [7.173, 9.297, 3.159], [9.892, 0.496, 1.307], [4.458, 5.82, 0.345], [8.843, 3.124, 10.218]], "Si": [[4.277, 5.05, 9.599], [3.249, 0.803, 2.202], [2.057, 7.014, 4.74], [4.884, 0.676, 7.715], [8.403, 0.538, 6.746], [6.837, 9.168, 4.771], [9.391, 2.414, 8.84], [1.294, 5.858, 9.581], [9.593, 5.164, 7.866], [1.11, 8.725, 10.635], [6.83, 2.529, 5.8], [2.88, 10.17, 8.66], [4.185, 1.986, 10.12], [9.143, 10.056, 0.402], [10.619, 10.496, 8.529], [0.571, 4.064, 3.095], [0.155, 1.361, 2.269], [9.89, 7.94, 4.31], [3.324, 6.305, 7.271], [0.631, 10.486, 5.803], [4.14, 8.761, 3.264], [5.385, 3.983, 7.188], [3.338, 3.444, 3.161], [8.37, 4.666, 10.427], [6.957, 0.922, 9.461], [10.536, 6.511, 1.522], [7.973, 6.791, 6.253], [1.288, 9.499, 3.092], [9.903, 2.389, 4.969], [3.554, 9.168, 5.931]]}}, "structure_relaxed_by_dft": {"cubic_cell_side_angstrom": 10.608, "positions_angstrom": {"B": [[0.778, 3.579, 0.546], [7.78, 5.863, 1.438], [10.159, 5.408, 5.227], [3.865, 4.835, 5.082], [6.881, 5.779, 8.315], [4.357, 5.172, 1.565], [7.637, 8.343, 2.18], [5.804, 6.715, 2.363], [5.013, 2.49, 3.994]], "N": [[2.448, 9.188, 9.821], [8.181, 7.929, 5.042], [2.821, 7.541, 6.217], [5.487, 2.184, 6.922], [7.192, 6.938, 2.189], [9.134, 5.63, 1.005], [4.968, 8.976, 4.724], [8.191, 5.349, 8.883], [1.059, 4.307, 10.146], [3.606, 1.082, 8.748], [8.073, 1.41, 8.262], [6.775, 6.826, 7.372], [5.675, 4.897, 8.597], [2.486, 8.24, 3.584], [9.143, 5.633, 6.274], [0.388, 2.975, 1.71], [4.051, 4.967, 6.497], [0.077, 9.433, 4.379], [4.078, 1.89, 3.096], [10.191, 4.104, 4.555], [0.343, 6.642, 4.945], [1.605, 0.538, 2.695], [10.224, 9.438, 9.829], [2.937, 5.967, 8.822], [4.437, 3.788, 4.362], [8.427, 1.99, 5.781], [9.775, 10.247, 6.931], [4.033, 9.818, 7.281], [0.843, 6.977, 0.15]], "O": [[0.842, 5.482, 2.434], [10.595, 1.361, 9.059], [3.258, 1.478, 0.705], [5.262, 5.475, 2.533], [9.899, 3.557, 7.814], [0.307, 5.986, 8.229], [6.083, 10.547, 8.464], [2.296, 10.136, 5.371], [7.02, 4.87, 0.754], [1.393, 10.273, 7.663], [1.849, 3.346, 3.768], [9.85, 7.417, 2.767], [7.16, 10.29, 5.87], [9.779, 1.724, 3.504], [7.728, 0.134, 10.557], [3.959, 9.984, 2.239], [8.455, 8.727, 1.171], [6.652, 4.142, 6.102], [2.962, 5.661, 4.4], [0.862, 8.986, 1.589], [3.789, 3.531, 9.753], [0.496, 1.488, 5.63], [5.785, 1.873, 10.159], [4.94, 7.739, 2.273], [3.381, 4.249, 1.785], [6.254, 2.056, 4.3], [7.173, 9.266, 3.13], [9.826, 0.491, 1.303], [4.447, 5.799, 0.361], [8.837, 3.082, 10.204]], "Si": [[4.266, 5.049, 9.561], [3.227, 0.794, 2.166], [2.049, 6.982, 4.71], [4.866, 0.684, 7.655], [8.343, 0.533, 6.727], [6.804, 9.14, 4.735], [9.374, 2.39, 8.813], [1.297, 5.836, 9.545], [9.559, 5.153, 7.851], [1.086, 8.692, 10.583], [6.813, 2.542, 5.749], [2.857, 10.137, 8.562], [4.126, 1.987, 10.053], [9.082, 9.996, 0.4], [10.548, 10.425, 8.474], [0.561, 4.047, 3.102], [0.138, 1.356, 2.263], [9.855, 7.924, 4.327], [3.311, 6.3, 7.239], [0.669, 10.446, 5.824], [4.123, 8.714, 3.207], [5.369, 3.987, 7.15], [3.312, 3.405, 3.157], [8.351, 4.62, 10.427], [6.914, 0.911, 9.439], [10.504, 6.491, 1.538], [7.955, 6.821, 6.275], [1.286, 9.465, 3.086], [9.876, 2.381, 4.98], [3.555, 9.14, 5.857]]}}, "notes_on_the_results": {"known_limit": "Over the 6 cells of amorphous Si₇₇B₂₃ oxynitride with 50% N, 8 of the 56 B atoms have only two neighbours. The learned potential's fast quench often leaves such atoms, so boron's coordination here, and the properties that depend on it, needn't be a real glass's."}, "run_times": ["melt and quench on the learned potential PET-MAD-S 1.6, 6 runs (98 to 103 atoms): 6,803 to 7,421 s each on 4 vCPUs (AMD EPYC).", "r²SCAN+rVV10 relaxation in VASP, 6 runs (98 to 103 atoms): 209 to 447 s each on 16 vCPUs (AMD EPYC, Intel Xeon).", "r²SCAN response to a field in VASP, 4 runs (98 to 103 atoms): 685 to 1,490 s each on 16 vCPUs (AMD EPYC, Intel Xeon).", "r²SCAN+rVV10 force constants in VASP, 4 runs (98 to 103 atoms): 394 to 706 s each on 16 vCPUs (AMD EPYC, Intel Xeon).", "r²SCAN+rVV10 elastic constants in VASP, 6 runs (98 to 103 atoms): 473 to 1,357 s each on 16 vCPUs (AMD EPYC, Intel Xeon).", "HSE06 levels in VASP, 4 runs (98 to 103 atoms): 75 to 123 s each on 16 vCPUs (AMD EPYC, Intel Xeon).", "r²SCAN optical spectrum in VASP, 4 runs (98 to 103 atoms): 308 to 518 s each on 16 vCPUs (Intel Xeon)."]}